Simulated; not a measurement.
{"formula": "Ag5NiBr8", "space_group": "Immm", "property": "Bader charges", "method": {"name": "r²SCAN+U+rVV10 (U = 2.4 eV on Ni), with Bader's analysis of the density", "program": "our DFT code", "known_error": "In our tests on over 100 crystals, our DFT code's and VASP's mean charges of an element differed by 0.01 e in the median, and by about 0.3 e at most, in perchlorates, where our DFT code's match a calculation with all the electrons."}, "notes": ["Sites are numbered by element in the order of the structure's list, and are given only where an element's atoms differ by 0.05 e or more.", "A Bader charge is not an oxidation state: in a salt it's usually smaller, and in an alloy it also counts how the atoms share the space.", "Our own script averages the atoms' charges, and gives any maximum of the density on a bond between two like atoms of a non-metal or metalloid to those atoms.", "Electrons between the atoms, as in an electride, count as an atom's unless the density has a maximum there.", "The remaining notes are on the crystal's structure and ground state.", "r²SCAN+U+rVV10 can choose the wrong magnetic order, or give one to a crystal that really has none.", "With a U, an order of the d orbitals can distort a crystal far more than it really does."], "caution": "The crystal's structure or ground state is in some doubt; see the notes after the results.", "values": {"mean_charges_e": {"Ag": 0.56, "Ni": 1.03, "Br": -0.48}, "charges_of_unlike_sites_e": {"Ag1": 0.51, "Ag2": 0.57}, "mean_basin_volumes_Å3": {"Ag": 19.0, "Ni": 11.4, "Br": 30.1}}, "structure": {"cell": {"a": 8.011, "b": 8.058, "c": 10.845}, "sites": [["Ag", "2a", 0, 0, 0], ["Ag", "8k", 0.25, 0.25, 0.25], ["Ni", "2d", 0.5, 0, 0.5], ["Br", "4i", 0, 0, 0.2561], ["Br", "4j", 0.5, 0, 0.2601], ["Br", "8n", 0.2307, 0.275, 0]], "relaxed_in": "r²SCAN+U+rVV10 (U = 2.4 eV on Ni)", "starting_structure": "a calculated one from the Alexandria database"}, "ground_state": {"method": "r²SCAN+U+rVV10", "program": "our DFT code", "energy_above_hull_meV_per_atom": 16, "magnetic_order": "antiferromagnetic", "kind_of_order_is_decided_in_this_method": false}, "notes_on_the_results": {"notes": ["The remaining notes are on the crystal's structure and ground state.", "The crystal's relaxation began in space group I-4m2 with 14 atoms in the primitive cell, and didn't keep that symmetry.", "The magnetic order is undecided, since the lowest states are too close to rank with confidence.", "The ground state's Fermi level lies about 0.4 eV below a gap of about 1.3 eV, with 2 holes between them for every 28 atoms.", "The crystal comes out as a metal with its U, which suits insulators: a U favours moments, and an order of charges or orbitals that would open a gap can be missed."]}, "run_times": {"this_property": ["Our DFT code, r²SCAN+U+rVV10 single point with Bader charges (28 atoms, 144 k-points, spin-polarised): 3.5 min on 16 vCPUs (Intel Xeon)."]}}